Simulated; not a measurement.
{"material": "Fm-3m Co(100) on Fm-3m TaC(100)", "family": "joints between two conductors", "design": {"substrate": "TaC", "film": "Co Fm-3m", "fit": 1}, "method": "One abrupt interface between two stoichiometric slabs in vacuum, at 0 K, with the film strained to the substrate. Indices are on the axes of each space group's standard setting. Each crystal was relaxed beforehand in r²SCAN+rVV10 in VASP. The learned potential PET-MAD ranked its faces and endings, and with D3 chose the arrangement, and but for magnetic metals and some other magnets set the film's thinning and inner displacements and each slab's far face, which DFT holds as they are. r²SCAN+rVV10 in our DFT code (PAW, 480 eV, dipole correction) relaxed up to 6 Å on each side of the interface, and the same atoms of each slab alone, for up to three pairs of endings. The values are those of the pair with the highest work of separation less the cost of its two cuts, which is the potential's less what the bare slabs gain in DFT.", "check_against_measurements": {"summary": "The works were compared with published values for 30 pairs. The 6 pairs of solid elements, whose values rest on estimated surface energies, were 0.27 J/m² off (root mean square), but the 24 of a metal on a carbide, nitride or boride, mostly measured as liquid drops and then raised by 28% (the median by which the solid metals' calculated surface energies exceed their liquids' measured surface tensions), were 1.3 J/m² too high on average, and their differences hardly beat predicting none (1.15 against 1.26 J/m²). The work functions of 41 faces, nearly all of elements, were 0.31 eV off, and 0.11 eV too low on average. Works between other compounds, and the distance, are unchecked. About a fifth of the library was added after this comparison: most of its magnets, ordered alloys and semimetals, every crystal of over 24 atoms, and those with Pr, Nd or a noble gas.", "properties": {"work of separation": {"bar": "missed, with an error in a change of 1.18 J/m², against a bar of 0.45 and 1.44 for predicting no change", "least_change_taken_as_resolved": "1.45 J/m²"}, "contact potential": {"bar": "missed, with an error in a change of 0.41 eV, against a bar of 0.30 and 0.82 for predicting no change", "least_change_taken_as_resolved": "0.45 eV"}}}, "warnings": ["Nothing tests how far the two crystals would react in time, or whether this interface could be grown. Other faces, endings or oxygen contents can give very different values."], "substrate": {"formula": "TaC", "space_group": "Fm-3m", "lattice_lengths_A": [4.455, 4.455, 4.455], "face": "(100)", "cells_in_the_ending": 1, "outer_planes_before_relaxing": "TaC, TaC at 2.2 Å", "on_the_relaxed_bare_face": "each element's outermost atom lies at a depth of 0.0 Å for C and 0.2 Å for Ta", "bare_work_function_eV": 3.59}, "film": {"formula": "Co", "space_group": "Fm-3m", "lattice_lengths_A": [3.502, 3.502, 3.502], "face": "(100)", "cells_in_the_ending": 1, "outer_planes_before_relaxing": "Co, Co at 1.8 Å", "note": "The lattice lengths are the unstrained crystal's, and the bare levels the strained film's.", "bare_work_function_eV": 4.41}, "fit": "8 cells of Co(100) on 5 of TaC(100), with [010] along [01-3], in 49.6 Å² and 116 atoms; the film is strained by +0.6% and +0.6% in the plane and −0.6% along its normal", "values": {"work_of_separation_J_per_m2": 2.97, "shortest_distance_across_A": 1.99, "contact_potential_eV": 0.82}, "standard_errors": {}, "definitions": {"work_of_separation_J_per_m2": "The energy to part the interface into two relaxed slabs, with the film still strained.", "shortest_distance_across_A": "The shortest distance between an atom of the substrate and one of the film.", "contact_potential_eV": "The film's work function less the substrate's, on the bare faces that join."}, "search": ["the learned potential PET-MAD, with D3's dispersion, relaxed 32 placings, and has a work of separation of 3.67 J/m² for this one", "TaC ends, before relaxing and in one cell of its face, in TaC, TaC at 2.2 Å", "the potential has no spin, and was given Ni in place of Co", "in the search, ferromagnetic Co kept its bulk's structure throughout"], "other_endings": [], "bonding": "shortest distance across 1.99 Å (Co–C, the film's atom first); contacts within 1.17 times their covalent radii and 0.7 Å of both atoms' shortest: Co–C 12.1 per nm² at 1.99–2.23 Å, Co–Ta 18.1 per nm² at 2.52–2.88 Å", "structure": {"cell_A": [[3.15, 6.301, 0.0], [-6.301, 3.15, 0.0], [0.0, 0.0, 38.4]], "symbols": "Ta C Ta C Ta C Ta C Ta C Ta C Ta C Ta C Ta C Ta C Ta C Ta C Ta C Ta C Ta C Ta C Ta C Ta C Ta C Ta C Ta C Ta C Ta C Ta C Ta C Ta C Ta C Ta C Ta C Ta C Co Co Co Co Co Co Co Co Co Co Co Co Co Co Co Co Co Co Co Co Co Co Co Co Co Co Co Co Co Co Co Co Co Co Co Co Co Co Co Co Co Co Co Co Co Co Co Co Co Co Co Co Co Co Co Co", "substrate_atoms": 60, "positions_from_the_learned_potential_A": [[-1.57, 4.73, 7.58], [-3.15, 6.3, 7.36], [-3.15, 3.15, 9.72], [-1.57, 4.73, 9.64], [-1.58, 4.73, 11.89], [-0.0, 3.15, 11.89], [-3.15, 3.15, 14.1], [-1.58, 4.73, 14.12], [-1.57, 4.72, 16.32], [-3.16, 3.15, 16.35], [-3.2, 3.11, 18.5], [-1.57, 4.72, 18.75], [-1.57, 7.88, 7.58], [-6.3, 3.15, 7.36], [-3.15, 6.3, 9.72], [-1.57, 7.88, 9.64], [-1.58, 7.88, 11.89], [-0.0, 6.3, 11.89], [-3.15, 6.3, 14.09], [-1.58, 7.88, 14.12], [-1.57, 7.86, 16.32], [-3.15, 6.29, 16.31], [-3.11, 6.23, 18.44], [-1.57, 7.84, 18.62], [-4.72, 4.73, 7.58], [0.0, 3.15, 7.36], [-6.3, 3.15, 9.72], [-4.72, 4.73, 9.64], [-4.73, 4.73, 11.89], [-3.15, 3.15, 11.89], [-3.15, 9.45, 14.1], [-4.73, 4.72, 14.13], [-4.73, 4.72, 16.34], [-3.15, 9.45, 16.32], [3.14, 6.3, 18.44], [-4.77, 4.7, 18.72], [1.58, 4.73, 7.58], [0.0, 6.3, 7.36], [0.0, 3.15, 9.72], [1.58, 4.73, 9.64], [1.58, 4.73, 11.89], [-3.15, 6.3, 11.89], [-0.0, 3.15, 14.09], [1.57, 4.73, 14.13], [1.59, 4.73, 16.34], [0.0, 3.15, 16.31], [-0.02, 3.21, 18.43], [1.63, 4.74, 18.72], [-1.57, 1.58, 7.58], [-3.15, 3.15, 7.36], [0.0, 6.3, 9.72], [-1.57, 1.58, 9.64], [-1.58, 1.58, 11.89], [3.15, 6.3, 11.89], [0.0, 6.3, 14.11], [-1.58, 1.57, 14.12], [-1.58, 1.58, 16.33], [0.01, 6.3, 16.36], [0.05, 6.33, 18.52], [-1.58, 1.61, 18.63], [0.33, 2.74, 31.04], [-4.39, 5.1, 29.3], [0.33, 2.74, 27.56], [-4.39, 5.1, 25.82], [0.33, 2.74, 24.08], [-4.39, 5.1, 22.34], [0.33, 2.74, 20.6], [1.91, 5.89, 31.04], [-2.82, 8.25, 29.3], [1.91, 5.89, 27.56], [-2.82, 8.25, 25.82], [1.91, 5.89, 24.08], [-2.82, 8.25, 22.34], [1.91, 5.89, 20.6], [-5.18, 3.53, 31.04], [-3.61, 2.74, 29.3], [-5.18, 3.53, 27.56], [-3.61, 2.74, 25.82], [-5.18, 3.53, 24.08], [-3.61, 2.74, 22.34], [-5.18, 3.53, 20.6], [-2.82, 4.32, 31.04], [-1.24, 3.53, 29.3], [-2.82, 4.32, 27.56], [-1.24, 3.53, 25.82], [-2.82, 4.32, 24.08], [-1.24, 3.53, 22.34], [-2.82, 4.32, 20.6], [-3.61, 6.68, 31.04], [-2.03, 5.89, 29.3], [-3.61, 6.68, 27.56], [-2.03, 5.89, 25.82], [-3.61, 6.68, 24.08], [-2.03, 5.89, 22.34], [-3.61, 6.68, 20.6], [-1.24, 7.47, 31.04], [0.33, 6.68, 29.3], [-1.24, 7.47, 27.56], [0.33, 6.68, 25.82], [-1.24, 7.47, 24.08], [0.33, 6.68, 22.34], [-1.24, 7.47, 20.6], [-2.03, 1.95, 31.04], [-0.46, 1.16, 29.3], [-2.03, 1.95, 27.56], [-0.46, 1.16, 25.82], [-2.03, 1.95, 24.08], [-0.46, 1.16, 22.34], [-2.03, 1.95, 20.6], [-0.46, 5.1, 31.04], [1.12, 4.32, 29.3], [-0.46, 5.1, 27.56], [1.12, 4.32, 25.82], [-0.46, 5.1, 24.08], [1.12, 4.32, 22.34], [-0.46, 5.1, 20.6]], "relaxed_positions_A": [[-1.57, 4.73, 7.58], [-3.15, 6.3, 7.36], [-3.15, 3.15, 9.72], [-1.57, 4.73, 9.64], [-1.58, 4.73, 11.89], [0.0, 3.15, 11.89], [-3.15, 3.15, 14.12], [-1.58, 4.72, 14.12], [-1.58, 4.72, 16.34], [-3.16, 3.15, 16.32], [-3.21, 3.12, 18.46], [-1.58, 4.72, 18.76], [-1.57, 7.88, 7.58], [-6.3, 3.15, 7.36], [-3.15, 6.3, 9.72], [-1.57, 7.88, 9.64], [-1.58, 7.88, 11.89], [0.0, 6.3, 11.89], [-3.15, 6.3, 14.12], [-1.57, 7.87, 14.1], [-1.58, 7.86, 16.32], [-3.15, 6.3, 16.33], [-3.12, 6.27, 18.47], [-1.56, 7.84, 18.55], [-4.72, 4.73, 7.58], [0.0, 3.15, 7.36], [-6.3, 3.15, 9.72], [-4.72, 4.73, 9.64], [-4.73, 4.73, 11.89], [-3.15, 3.15, 11.89], [-3.15, 9.45, 14.11], [-4.73, 4.72, 14.12], [-4.73, 4.74, 16.34], [-3.15, 9.45, 16.31], [3.15, 6.3, 18.43], [-4.77, 4.69, 18.7], [1.58, 4.73, 7.58], [0.0, 6.3, 7.36], [0.0, 3.15, 9.72], [1.58, 4.73, 9.64], [1.58, 4.73, 11.89], [-3.15, 6.3, 11.89], [-0.0, 3.15, 14.12], [1.58, 4.73, 14.12], [1.57, 4.71, 16.33], [0.0, 3.15, 16.34], [-0.02, 3.17, 18.48], [1.63, 4.74, 18.7], [-1.57, 1.58, 7.58], [-3.15, 3.15, 7.36], [0.0, 6.3, 9.72], [-1.57, 1.58, 9.64], [-1.58, 1.58, 11.89], [3.15, 6.3, 11.89], [-0.0, 6.3, 14.12], [-1.58, 1.58, 14.1], [-1.57, 1.58, 16.32], [0.0, 6.3, 16.32], [0.05, 6.32, 18.46], [-1.6, 1.61, 18.55], [0.34, 2.76, 31.08], [-4.39, 5.12, 29.34], [0.34, 2.76, 27.6], [-4.39, 5.12, 25.86], [0.32, 2.75, 24.11], [-4.31, 5.08, 22.47], [0.41, 2.73, 20.93], [1.91, 5.91, 31.08], [-2.81, 8.27, 29.34], [1.91, 5.91, 27.6], [-2.81, 8.27, 25.86], [1.91, 5.92, 24.12], [-2.79, 8.31, 22.36], [1.88, 5.81, 20.63], [-5.17, 3.54, 31.08], [-3.6, 2.76, 29.34], [-5.17, 3.54, 27.6], [-3.6, 2.76, 25.86], [-5.17, 3.53, 24.12], [-3.57, 2.74, 22.28], [-5.12, 3.66, 20.64], [-2.81, 4.33, 31.08], [-1.24, 3.54, 29.34], [-2.81, 4.33, 27.6], [-1.24, 3.54, 25.86], [-2.8, 4.32, 24.13], [-1.29, 3.53, 22.38], [-2.77, 4.45, 20.61], [-3.6, 6.7, 31.08], [-2.02, 5.91, 29.34], [-3.6, 6.7, 27.6], [-2.02, 5.91, 25.86], [-3.58, 6.71, 24.11], [-1.98, 5.93, 22.37], [-3.7, 6.73, 20.88], [-1.24, 7.48, 31.08], [0.34, 6.7, 29.34], [-1.24, 7.48, 27.6], [0.34, 6.7, 25.86], [-1.22, 7.49, 24.09], [0.32, 6.72, 22.27], [-1.34, 7.53, 20.49], [-2.02, 1.97, 31.08], [-0.45, 1.18, 29.34], [-2.02, 1.97, 27.6], [-0.45, 1.18, 25.86], [-2.04, 1.96, 24.09], [-0.47, 1.13, 22.38], [-1.91, 1.92, 20.5], [-0.45, 5.12, 31.08], [1.13, 4.33, 29.34], [-0.45, 5.12, 27.6], [1.13, 4.33, 25.86], [-0.47, 5.14, 24.12], [1.05, 4.38, 22.47], [-0.49, 5.0, 20.62]], "largest_force_eV_per_A": 0.066}, "run_times": ["structure search with the learned potential PET-MAD and D3 (116 atoms): 149 s on 16 vCPUs (AMD EPYC).", "r²SCAN+rVV10 relaxation of a slab in our DFT code, 3 runs (56 to 116 atoms): 45 to 710 s each on 16 vCPUs (AMD EPYC, Intel Xeon).", "r²SCAN+rVV10 single point of a slab in our DFT code (116 atoms): 631 s on 60 vCPUs (AMD EPYC).", "r²SCAN+rVV10 single point of a slab in our DFT code, 2 runs (56 to 60 atoms): 48 to 52 s each on 16 vCPUs (AMD EPYC, Intel Xeon)."]}